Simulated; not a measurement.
{"material": "amorphous Si₀.₆Al₀.₄N₁.₂ on GaN", "family": "amorphous insulators on GaN and silicon carbide", "design": {"channel": "GaN", "host": "Si", "guest": "Al", "share": 0.4, "nitrogen": 1}, "what": "one cell of amorphous Si₀.₆Al₀.₄N₁.₂", "formula": "Al24N72Si36", "method": "Quenched from the melt with the learned potential PET-MAD, which also gave the vibrations, and relaxed with its cell in r²SCAN (our DFT code). The gap with vibrations is from one snapshot, so its difference from the gap at rest is noisy. A gap is at Γ. It passes over one filled level for every 20 anions, and up to as many empty ones that are spread over fewer than ten atoms. The optical permittivity is from r²SCAN in VASP.", "check_against_measurements": {"summary": "Barriers for holes were compared with 18 photoemission values from three groups, mostly of simple oxides on GaN. A change of insulator within one group's values was 0.63 eV off, against 1.03 eV for predicting no change, but among the metal oxides alone it was hardly better than predicting no change. Barriers for electrons failed the same check (1.6 eV off, no better than no change), and oxynitrides, the interface's own dipole and the other properties are unchecked.", "properties": {"barrier for holes": {"bar": "missed, with an error in a change of 0.63 eV, where 0.5 was allowed and predicting no change gives 1.03", "least_change_taken_as_resolved": "0.65 eV"}}, "failed": {"barrier for electrons": "an error in a change of 1.63 eV, against a bar of 0.50 and 1.60 for predicting no change"}}, "known_limit": "Against 12 measured cases on GaN and SiC, ten of this method's conduction edges were within about 0.8 eV, as often high as low. MgO's was about 3 eV too low, and that of an oxide of Al and Ti 1.5 eV too high. So a change in the barrier for electrons between insulators was no better than predicting none.", "caveats": ["By our own rule, a cell is partly crystallised if its cations' strongest Bragg peak is over half a perfect crystal's. Glassy ones have 0.15 to 0.4 of it, and some lie between.", "The hybrid's gaps of these glasses can miss those of real films by about 2 eV either way. Silica's is 9.9 eV against a measured 8.9 (Afanas'ev and Stesmans, 2000), and MgO's barriers on GaN are 2.3 eV for holes and 0.1 for electrons, against a measured 1.2 and 2.8 (Supardan and colleagues, 2019)."], "quench_ps": 13.8, "partly_crystallised": false, "density_g_cm3": 2.83, "optical_permittivity_zz": 3.979, "gap_ev": {"r2scan": 2.863, "hse06": 3.677, "dielectric_dependent_pbe0": 4.437, "dielectric_dependent_pbe0_with_vibrations": 4.489}, "cations": {"Al": {"anions_around": 4.125, "median_bond_angstrom": 1.892}, "Si": {"anions_around": 3.944, "median_bond_angstrom": 1.735}}, "largest_force_left_ev_angstrom": 0.04, "structure_from_learned_potential": {"lattice_angstrom": [[11.634, 0.0, 0.0], [0.0, 11.634, 0.0], [0.0, 0.0, 11.634]], "sites_fractional": [["Al", 0.0713, 0.9515, 0.339], ["Al", 0.0797, 0.7063, 0.083], ["Si", 0.5517, 0.0674, 0.3075], ["N", 0.4604, 0.7734, 0.7231], ["N", 0.8449, 0.1689, 0.1782], ["Al", 0.3043, 0.8454, 0.1507], ["Si", 0.7806, 0.2355, 0.5471], ["Al", 0.6474, 0.5515, 0.8606], ["Si", 0.8381, 0.3171, 0.1955], ["N", 0.1305, 0.9564, 0.7101], ["N", 0.207, 0.7181, 0.8935], ["Al", 0.4034, 0.4886, 0.4589], ["N", 0.5674, 0.4861, 0.4175], ["N", 0.7281, 0.3675, 0.1078], ["N", 0.8388, 0.5757, 0.1265], ["N", 0.6673, 0.2968, 0.4789], ["N", 0.2119, 0.3988, 0.1765], ["N", 0.7144, 0.6806, 0.9427], ["Si", 0.7368, 0.9409, 0.8714], ["Si", 0.1109, 0.3847, 0.7647], ["Al", 0.6706, 0.0282, 0.6448], ["N", 0.1592, 0.7549, 0.626], ["Si", 0.9754, 0.518, 0.1082], ["N", 0.6044, 0.5531, 0.1906], ["N", 0.0574, 0.5907, 0.2076], ["Al", 0.8428, 0.9941, 0.4602], ["Si", 0.4731, 0.8407, 0.3688], ["N", 0.9659, 0.3684, 0.1182], ["N", 0.7941, 0.9793, 0.0031], ["Si", 0.7355, 0.5688, 0.6583], ["N", 0.0477, 0.9635, 0.9654], ["Si", 0.4301, 0.047, 0.5394], ["N", 0.7745, 0.271, 0.6923], ["Al", 0.3294, 0.6594, 0.0004], ["Si", 0.4569, 0.6246, 0.696], ["Si", 0.8174, 0.1752, 0.7991], ["Si", 0.9178, 0.901, 0.9738], ["Si", 0.2655, 0.2635, 0.5675], ["N", 0.3744, 0.3373, 0.4981], ["N", 0.9288, 0.7723, 0.0407], ["Al", 0.9724, 0.2553, 0.9549], ["Al", 0.0662, 0.0397, 0.8296], ["N", 0.9104, 0.2854, 0.4901], ["N", 0.8502, 0.853, 0.8229], ["Si", 0.3274, 0.3809, 0.0908], ["Al", 0.2129, 0.8161, 0.7675], ["N", 0.0443, 0.2389, 0.2839], ["N", 0.1197, 0.1915, 0.058], ["N", 0.9379, 0.877, 0.5425], ["Si", 0.1213, 0.0334, 0.0735], ["Si", 0.8459, 0.3793, 0.7642], ["Si", 0.4573, 0.8412, 0.8572], ["N", 0.1633, 0.927, 0.4617], ["Al", 0.8376, 0.6834, 0.8324], ["Si", 0.0203, 0.209, 0.4259], ["Al", 0.4238, 0.4349, 0.9075], ["N", 0.7858, 0.8703, 0.3693], ["Al", 0.2678, 0.0467, 0.723], ["N", 0.7837, 0.5014, 0.538], ["N", 0.4412, 0.1013, 0.9732], ["Si", 0.3184, 0.028, 0.9474], ["N", 0.4893, 0.1239, 0.4225], ["N", 0.2339, 0.3389, 0.693], ["Al", 0.5288, 0.4527, 0.1008], ["N", 0.5127, 0.0219, 0.664], ["N", 0.441, 0.891, 0.5075], ["Si", 0.9057, 0.7994, 0.4056], ["N", 0.5734, 0.9296, 0.307], ["N", 0.7145, 0.0682, 0.7952], ["Al", 0.5135, 0.2816, 0.4552], ["Al", 0.2953, 0.484, 0.7078], ["N", 0.7893, 0.4173, 0.304], ["Si", 0.1998, 0.2453, 0.9346], ["Al", 0.2478, 0.8052, 0.4149], ["N", 0.1487, 0.5276, 0.7606], ["N", 0.2589, 0.9775, 0.0721], ["N", 0.1227, 0.2668, 0.5143], ["Si", 0.7997, 0.7061, 0.0741], ["N", 0.2363, 0.7054, 0.1278], ["N", 0.4008, 0.5458, 0.8058], ["N", 0.9191, 0.6555, 0.4157], ["N", 0.0387, 0.5744, 0.9852], ["Si", 0.0936, 0.8821, 0.5819], ["N", 0.3507, 0.5779, 0.587], ["N", 0.1793, 0.6568, 0.3928], ["N", 0.3389, 0.9308, 0.8329], ["N", 0.5902, 0.1193, 0.1821], ["N", 0.5871, 0.4262, 0.9386], ["N", 0.4559, 0.3118, 0.1332], ["Si", 0.9119, 0.5802, 0.5379], ["Si", 0.6938, 0.3257, 0.9729], ["N", 0.697, 0.7852, 0.1462], ["N", 0.0415, 0.5095, 0.5379], ["Si", 0.5273, 0.587, 0.3126], ["Si", 0.0149, 0.3654, 0.5615], ["Si", 0.1013, 0.3057, 0.1676], ["N", 0.6771, 0.8683, 0.6304], ["N", 0.8517, 0.6702, 0.6591], ["N", 0.3839, 0.5584, 0.3147], ["Si", 0.9655, 0.118, 0.2449], ["Si", 0.1267, 0.6016, 0.8775], ["N", 0.3181, 0.3241, 0.9524], ["N", 0.8221, 0.3027, 0.897], ["N", 0.0524, 0.0144, 0.1964], ["N", 0.5681, 0.7264, 0.3505], ["N", 0.0926, 0.3333, 0.8959], ["Si", 0.6724, 0.8209, 0.288], ["N", 0.9489, 0.1378, 0.8385], ["Si", 0.7037, 0.4294, 0.4308], ["Si", 0.7347, 0.4943, 0.1885], ["N", 0.6371, 0.1898, 0.9851], ["Al", 0.6029, 0.7845, 0.0155], ["Al", 0.7279, 0.096, 0.0952], ["N", 0.2184, 0.1136, 0.8652], ["N", 0.7897, 0.5119, 0.7915], ["Si", 0.5302, 0.8702, 0.6296], ["N", 0.3471, 0.8456, 0.2992], ["N", 0.9627, 0.0716, 0.3889], ["Al", 0.8275, 0.8278, 0.6529], ["N", 0.3874, 0.5138, 0.0485], ["Al", 0.2415, 0.5806, 0.2461], ["Al", 0.1745, 0.6157, 0.5513], ["Si", 0.044, 0.6674, 0.3311], ["N", 0.0141, 0.8095, 0.3067], ["N", 0.5919, 0.9094, 0.896], ["Al", 0.5676, 0.0789, 0.8786], ["N", 0.3142, 0.1216, 0.5925], ["N", 0.601, 0.5877, 0.7039], ["N", 0.979, 0.3687, 0.7047], ["N", 0.4468, 0.7663, 0.986], ["N", 0.7628, 0.0924, 0.542], ["Si", 0.5109, 0.1881, 0.0761]]}, "structure_after_r2scan": {"lattice_angstrom": [[11.41, -0.132, -0.079], [-0.132, 11.868, -0.351], [-0.079, -0.351, 11.571]], "sites_fractional": [["Al", 0.0691, 0.9495, 0.3331], ["Al", 0.0857, 0.7189, 0.0421], ["Si", 0.5491, 0.0608, 0.3048], ["N", 0.4633, 0.7715, 0.7218], ["N", 0.8427, 0.1741, 0.1836], ["Al", 0.3127, 0.8374, 0.1279], ["Si", 0.777, 0.2345, 0.5412], ["Al", 0.6521, 0.5461, 0.862], ["Si", 0.8394, 0.3203, 0.1975], ["N", 0.1219, 0.9637, 0.7059], ["N", 0.1289, 0.7399, 0.8832], ["Al", 0.4099, 0.4838, 0.4611], ["N", 0.574, 0.4973, 0.4246], ["N", 0.7298, 0.3721, 0.1091], ["N", 0.8456, 0.5809, 0.1311], ["N", 0.6656, 0.2974, 0.4702], ["N", 0.2187, 0.3974, 0.1808], ["N", 0.7106, 0.6813, 0.9402], ["Si", 0.7322, 0.9492, 0.8681], ["Si", 0.1186, 0.3791, 0.7732], ["Al", 0.6667, 0.0258, 0.6388], ["N", 0.154, 0.7608, 0.6247], ["Si", 0.9837, 0.5183, 0.1117], ["N", 0.6121, 0.5528, 0.1991], ["N", 0.0691, 0.5749, 0.2206], ["Al", 0.8449, 0.9933, 0.4611], ["Si", 0.4707, 0.8394, 0.358], ["N", 0.9691, 0.3658, 0.1194], ["N", 0.7895, 0.9808, 0.0052], ["Si", 0.7408, 0.566, 0.6649], ["N", 0.0427, 0.9686, 0.9608], ["Si", 0.4217, 0.0409, 0.5375], ["N", 0.7722, 0.2696, 0.6888], ["Al", 0.3548, 0.6385, 0.0002], ["Si", 0.4603, 0.6252, 0.7046], ["Si", 0.8146, 0.1796, 0.7951], ["Si", 0.9123, 0.9039, 0.9685], ["Si", 0.2703, 0.2644, 0.5723], ["N", 0.3786, 0.3347, 0.4992], ["N", 0.9221, 0.7683, 0.0164], ["Al", 0.9713, 0.2612, 0.9585], ["Al", 0.0594, 0.0444, 0.8295], ["N", 0.9101, 0.2851, 0.4902], ["N", 0.8449, 0.8638, 0.8194], ["Si", 0.3375, 0.3785, 0.0984], ["Al", 0.1845, 0.8277, 0.7712], ["N", 0.0505, 0.2368, 0.2868], ["N", 0.1256, 0.19, 0.0628], ["N", 0.9351, 0.8793, 0.5425], ["Si", 0.1208, 0.0346, 0.0741], ["Si", 0.848, 0.3797, 0.7641], ["Si", 0.4507, 0.8426, 0.8563], ["N", 0.1624, 0.9286, 0.4585], ["Al", 0.8465, 0.7023, 0.8439], ["Si", 0.0227, 0.2104, 0.4282], ["Al", 0.4257, 0.432, 0.9102], ["N", 0.7869, 0.8674, 0.3701], ["Al", 0.2641, 0.0475, 0.7216], ["N", 0.7906, 0.4992, 0.5421], ["N", 0.4386, 0.1003, 0.9735], ["Si", 0.3133, 0.0254, 0.947], ["N", 0.483, 0.113, 0.4233], ["N", 0.2473, 0.3388, 0.7031], ["Al", 0.5452, 0.4434, 0.1056], ["N", 0.5047, 0.0152, 0.6629], ["N", 0.4278, 0.8835, 0.5004], ["Si", 0.9056, 0.7968, 0.4054], ["N", 0.5749, 0.9276, 0.3034], ["N", 0.7096, 0.0711, 0.7929], ["Al", 0.5104, 0.2666, 0.4572], ["Al", 0.2963, 0.4873, 0.7138], ["N", 0.7956, 0.4211, 0.308], ["Si", 0.2038, 0.2422, 0.9404], ["Al", 0.2551, 0.8141, 0.4101], ["N", 0.1537, 0.5206, 0.7694], ["N", 0.2572, 0.974, 0.0697], ["N", 0.1259, 0.2721, 0.5194], ["Si", 0.798, 0.7014, 0.0723], ["N", 0.2385, 0.6962, 0.1017], ["N", 0.3995, 0.5606, 0.8276], ["N", 0.9253, 0.6582, 0.422], ["N", 0.0353, 0.5666, 0.9864], ["Si", 0.0923, 0.8833, 0.5766], ["N", 0.3528, 0.5721, 0.5963], ["N", 0.1884, 0.6669, 0.395], ["N", 0.3283, 0.9238, 0.8314], ["N", 0.5854, 0.1144, 0.1827], ["N", 0.5909, 0.4212, 0.935], ["N", 0.4643, 0.3111, 0.1426], ["Si", 0.9175, 0.5834, 0.5404], ["Si", 0.6951, 0.3249, 0.9719], ["N", 0.6982, 0.7844, 0.1439], ["N", 0.0472, 0.5125, 0.5414], ["Si", 0.53, 0.5872, 0.3191], ["Si", 0.0165, 0.3718, 0.5638], ["Si", 0.1051, 0.3042, 0.1727], ["N", 0.6729, 0.8688, 0.6235], ["N", 0.8535, 0.6738, 0.6672], ["N", 0.3845, 0.5532, 0.3202], ["Si", 0.9644, 0.1185, 0.2458], ["Si", 0.1005, 0.6031, 0.8683], ["N", 0.3267, 0.3197, 0.957], ["N", 0.8224, 0.3071, 0.8947], ["N", 0.0463, 0.0123, 0.1931], ["N", 0.5666, 0.7297, 0.3468], ["N", 0.0986, 0.3283, 0.901], ["Si", 0.672, 0.8198, 0.2859], ["N", 0.9447, 0.1412, 0.8398], ["Si", 0.7046, 0.4304, 0.432], ["Si", 0.7445, 0.4998, 0.1966], ["N", 0.6385, 0.1907, 0.9882], ["Al", 0.6062, 0.7933, 0.0109], ["Al", 0.7259, 0.0985, 0.0956], ["N", 0.218, 0.1115, 0.8667], ["N", 0.7947, 0.5096, 0.7922], ["Si", 0.5231, 0.8659, 0.625], ["N", 0.3447, 0.845, 0.2834], ["N", 0.9642, 0.073, 0.3894], ["Al", 0.8236, 0.8259, 0.651], ["N", 0.4026, 0.506, 0.0583], ["Al", 0.2395, 0.5714, 0.2455], ["Al", 0.1818, 0.6239, 0.5481], ["Si", 0.0502, 0.6692, 0.3318], ["N", 0.0117, 0.8046, 0.3023], ["N", 0.5869, 0.9136, 0.8947], ["Al", 0.5626, 0.0803, 0.8756], ["N", 0.3127, 0.1234, 0.5955], ["N", 0.6014, 0.5796, 0.7086], ["N", 0.9844, 0.3678, 0.7075], ["N", 0.4421, 0.7743, 0.9876], ["N", 0.7542, 0.0924, 0.5343], ["Si", 0.5114, 0.1876, 0.0798]]}, "run_times": ["r²SCAN and HSE06 on the channel's crystal in our DFT code (4 atoms): 11 s on 16 vCPUs (Intel Xeon).", "melt, quench and vibrations of the glass with PET-MAD, 6 runs (132 atoms): 2,128 to 2,859 s each on 4 vCPUs (AMD EPYC).", "r²SCAN relaxation of the glass in our DFT code, 6 runs (132 atoms): 145 to 733 s each on 16 vCPUs (AMD EPYC, Intel Xeon).", "levels of the glass in our DFT code, once with HSE06 and twice with dielectric-dependent PBE0, 6 runs (132 atoms): 149 to 618 s each on 16 vCPUs (AMD EPYC, Intel Xeon).", "melt and quench of the insulator on the channel with PET-MAD, 10 runs (317 atoms): 1,336 to 2,366 s each on 16 vCPUs (AMD EPYC, Intel Xeon).", "r²SCAN relaxation of the stack in our DFT code, 10 runs (407 atoms): 344 to 482 s each on 16 vCPUs (AMD EPYC, Intel Xeon)."]}